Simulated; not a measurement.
{"formula": "RbFeTeO6", "space_group": "P312", "property": "band gap", "method": {"name": "HSE06, without phonons or spin–orbit coupling, but for the values that name the coupling", "program": "dft", "known_error": "In our tests on 44 magnetic insulators of 3d metals, HSE06 missed the measured gap, mostly an edge of absorption, by 0.7 eV on average, and was usually too wide."}, "notes": ["The least direct gap is taken within one spin.", "HSE06's band edges were sought on its k-mesh, at points where the ground state's bands lie at or near their edges, and where its own levels pointed to a narrower gap. So a place that symmetry doesn't fix is usually taken from those bands, and is only rough.", "Excitations within a partly filled d shell can absorb light far below this gap.", "That is with the moments along c, and is only an estimate, since a magnet's band edges may be other states in the two methods.", "Coordinates of k are in the reciprocal axes of the conventional cell.", "The remaining notes are on the crystal's structure and ground state.", "r²SCAN+U can choose the wrong magnetic order, or give one to a crystal that really has none."], "caution": "The crystal's structure or ground state is in some doubt; see the notes after the results.", "structure": {"cell": {"a": 5.054, "c": 6.388}, "sites": [["Rb", "1a", 0, 0, 0], ["Fe", "1d", "1/3", "2/3", 0.5], ["Te", "1f", "2/3", "1/3", 0.5], ["O", "6l", 0.0089, 0.3885, 0.3328]], "relaxed_in": "r²SCAN+U (U = 2.5 eV on Fe)", "starting_structure": "a calculated one from the Alexandria database"}, "values": {"band_gap_eV": 2.69, "gap_type": "indirect", "valence_top_at": "near k = (0.5, −0.25, 0.25)", "conduction_bottom_at": "near k = (0.33, 0.33, 0.12)", "least_direct_gap_eV": 2.74, "least_direct_gap_at": "near k = (0.67, −0.33, 0.14)", "band_gap_with_spin_orbit_eV": 2.69, "sizes_of_the_largest_moments_within_atomic_spheres_μB": {"Fe": 2.74}}, "ground_state": {"method": "r²SCAN+U", "program": "dft", "energy_above_hull_meV_per_atom": 69, "band_gap_eV": 1.67, "band_gap_with_spin_orbit_eV": 1.67, "magnetic_order": "ferromagnetic", "kind_of_order_is_decided_in_this_method": false}, "notes_on_the_results": {"notes": ["Both edges belong to the majority spin.", "Spin–orbit coupling doesn't change the gap in r²SCAN+U on this structure, and so is taken not to change HSE06's.", "The remaining notes are on the crystal's structure and ground state.", "The magnetic order is undecided, since the lowest states are too close to rank with confidence."]}, "run_times": {"this_property": ["HSE06 single point with band energies (9 atoms, 4×4×4 k-mesh, bands at 3 k-points, spin-polarised): 25 s on 16 vCPUs (Intel Xeon 6975P-C)."]}}